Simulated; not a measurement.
{"step": "Rh(cod)(Cp)* → Rh(cyclo[CH2CH2CHCHCH2CHCHCH])(Cp)* + H*", "covered_by": "H*, 16 in the cell, or 10.2 a nm²", "abbreviations": {"cod": "1,5-cyclooctadiene, C8H12", "Cp": "cyclopentadienyl, C5H5"}, "face": "Rh(111)", "about": "Part of a network of reactions for the thermal atomic layer deposition of Rh on itself. The slab was cut from the crystal at rev-vdW-DF2's lattice (a = 3.811 Å), and is 6.6 Å thick, with its lowest 50% of atoms held. In rev-vdW-DF2's tests of this slab with Cl, CO and an adatom, a finer k-mesh than the energies' moved an energy of adsorption by up to 0.01 eV (0.6%), a wider cell (where the site was the same) by 0.04 eV (2.1%), and more held layers by 0.06 eV (3.0%), where the percentages are of those energies' mean size. The clean slab has no moment in rev-vdW-DF2, but r²SCAN+rVV10 has a magnetic state that is 3 meV an atom lower, which isn't used.", "method": "Plane-wave PAW DFT in our DFT code. rev-vdW-DF2 made the structures and vibrations, from starts that learned potentials proposed, and r²SCAN+rVV10, optB88-vdW and RPBE are single points on those structures. optB88-vdW is close kin to rev-vdW-DF2, so their agreement shows little. RPBE has no dispersion, so it binds large fragments too weakly, to the slab and to each other. A star marks what is adsorbed. Energies are electronic, with no zero-point energy unless they say so. PET-MAD ran with D3 dispersion. The slab is Rh100, with its lowest 50 atoms held, in a cell of 1.57 nm² by 27.5 Å, with a dipole correction. Its k-mesh is 2×2 shifted for structures and 3×3 for energies, which are extrapolated from a Gaussian smearing of 0.2 eV. Each energy had a search for lower electronic states. rev-vdW-DF2's also tested for a magnet, and the other methods have spin only where it found one. In a bond or a structure the slab's atoms are marked (s) and the layer's (l), and z is from the slab's highest atom under the layer alone. Atoms count as bonded within 1.22 times the sum of their covalent radii plus 0.1 Å, and hollows of different stacking aren't told apart. Wavenumbers are with the slab held still, so by the reduced mass the stretch of a bond to one of its atoms is too low, by up to about half where that atom is much the lighter. The layer is held still too, so the stretch of a heavy atom's bond to one of its light atoms can be several times too low. The layer's copies are spectators, and whatever the equation names is added to them. Every structure has that same count, which stay whole on the slab but are arranged anew, and its energy is taken against the layer alone, as its own search arranged it, which needn't be the lowest way. What is added can squeeze the spectators into the rest of a small cell, which can cost more than on a wide face at this coverage. Only a metal atom that is added, bare or in a complex, may bond to spectators, and not if one of its ligands is their like. Any other bond to one counts as another species, and so as another step. Whether such a layer would form, or last at a process's temperature, isn't tested here. Each reactant and product is at its lowest found, in a cell of its own with the whole layer. But Rh(cod)(Cp)* was sought by landing the free molecule, so a lower form may lie behind a barrier. A path may pass through such a form, and the values still count from the given one.", "the_layer_alone_in_rev-vdW-DF2": {"copies_by_their_bonds": {"H to 3 Rh": 16}}, "search": "The learned potential PET-MAD began 18 scans and 40 guesses with the bonds half made, tried tops in 64 further arrangements of the spectators, and refined the lowest. DFT tried 3 of its lowest paths, and a lower one may exist. Moves between sites, of the spectators too, are taken to be faster than the step.", "known_errors": ["Against 15 barriers of small molecules on Ru, Rh, Ir and NiAl, derived from measurements (three are those of functionals that match molecular beams, one of them RPBE), the mean absolute error was 0.41 eV (46% of the mean size) in rev-vdW-DF2, 0.50 (55%) in r²SCAN+rVV10, 0.35 (39%) in optB88-vdW and 0.16 (18%) in RPBE. On average rev-vdW-DF2 put the 7 from the gas 0.56 eV (77%) too low, the 5 splittings on the surface 0.29 eV (31%) too low and the 3 recombinations 0.28 eV (22%) too high. In rev-vdW-DF2, 29 differences between them of over 0.2 eV (0.87 on average) were 58% off, and 86% had the right sign. So rev-vdW-DF2 missed our pass mark (0.2 eV and 25%, with differences under 50% off and 85% right in sign). RPBE met it. Trends between faces are barely tested. No measured case had a halogen, a precursor or a large ligand, or was on Mo or a silicide.", "In all 26 whole reactions that were checked against tabulated enthalpies (of metal halides, carbonyls and RuO₄), all four methods put the way from the gaseous precursor to the film too far uphill, by a mean 1.6 to 1.9 eV a molecule (47% to 57% of the mean size). Their spread doesn't show this error, and how it's shared among the steps is unknown.", "That check is of clean faces. Among spectators only two values were checked, water's binding among O on Ru and CO's barrier to burning among O on Rh (with 0.44 of a layer, against the measured 0.5), and the mean absolute error was 0.18 eV (20% of the mean size) in rev-vdW-DF2, 0.33 (37%) in r²SCAN+rVV10, 0.18 (21%) in optB88-vdW and 0.27 (30%) in RPBE. These are too few for a pass.", "A lower arrangement may exist. A fragment that is no step's reactant has seldom had such a start.", "Of 161 random states and tops on covered faces, a search twice as long from another seed found one lower by over 0.1 eV for 29 (18%), by 1.12 eV at most, and only a higher one for 25. It found one for 1 of the 2 that had none.", "In 14 random cases with no spin in the narrower cells, VASP's r²SCAN+rVV10 gave the saddles' heights over their two ends within 0.008 eV of this program's on average (1.0% of their mean size), and 0.04 eV at worst."], "outcome": "The top is a saddle that was converged on DFT's forces, with a negative curvature along its mode. DFT relaxations from its two sides gave the structures before and after it. Those could stop at 0.05 eV/Å, so either may be a shelf and no true minimum.", "top_above_the_reactants_eV": {"covered": {"rev-vdW-DF2": 0.79, "r²SCAN+rVV10": 0.88, "optB88-vdW": 0.7, "RPBE": 0.68, "range": "0.20 eV, 26% of their mean size (0.18 eV without RPBE)"}, "clean": {"rev-vdW-DF2": 0.83, "r²SCAN+rVV10": 0.88, "optB88-vdW": 0.77, "RPBE": 0.9}}, "top_above_the_free_molecule_eV": {"covered": {"rev-vdW-DF2": -0.57, "r²SCAN+rVV10": -0.9, "optB88-vdW": -0.63, "RPBE": 1.11, "range": "2.01 eV, 250% of their mean size (0.33 eV without RPBE)", "signs": "differ, but only by RPBE's"}, "clean": {"rev-vdW-DF2": -0.71, "r²SCAN+rVV10": -1.05, "optB88-vdW": -0.73, "RPBE": 1.08}}, "rise_of_the_top_from_the_clean_face_eV": {"rev-vdW-DF2": 0.14, "r²SCAN+rVV10": 0.15, "optB88-vdW": 0.1, "RPBE": 0.03, "range": "0.12 eV, 114% of their mean size (0.05 eV without RPBE)", "signs": "too near zero to tell"}, "rates": {"about": "By transition-state theory, at kT/h over the highest in free energy of the top and the two sides, with no tunnelling, diffusion or count of equivalent paths. Where two fragments meet, a constant is per site, and is to be multiplied by both coverages. The adsorbate's atoms vibrate harmonically on a rigid slab, with imaginary modes and those under 50 cm⁻¹ raised to that, which understates the entropy of what is loosely bound. They leave out the layer's own vibrations and the entropy of its arrangements. The products apart have no energy here, so no rise to them is counted.", "°C": [200, 300, 400], "forward": {"rev-vdW-DF2_zero_point_change_to_the_top_eV": -0.13, "rev-vdW-DF2_prefactor_over_the_top_at_300_°C_per_s": "2.5e+13", "log10_rate_constant_per_s": {"rev-vdW-DF2": [6.3, 7.6, 8.5], "r²SCAN+rVV10": [5.3, 6.8, 7.8], "optB88-vdW": [7.3, 8.4, 9.2], "RPBE": [7.5, 8.6, 9.3], "range": [2.2, 1.8, 1.5], "range_without_RPBE": [2.0, 1.6, 1.4]}}, "from_the_gas": {"about": "Of an ideal gas that is trapped at every collision, and then either leaves or takes this step, on 15 sites a nm². It assumes a free way to where the path begins, which may be a ready hole in the layer, so the real chance may be orders of magnitude lower.", "collisions_per_site_and_s_at_10_Pa": [4900.0, 4400.0, 4100.0], "log10_chance_per_collision_if_the_way_in_is_free": {"rev-vdW-DF2": [0.0, 0.0, -0.1], "r²SCAN+rVV10": [0.0, 0.0, 0.0], "optB88-vdW": [0.0, 0.0, 0.0], "RPBE": [-15.3, -13.3, -11.9], "range": [15.3, 13.3, 11.9], "range_without_RPBE": [0.0, 0.0, 0.1]}}}, "in_rev-vdW-DF2": {"apart": {"Rh(cod)(Cp)*": "C to 1 Rh (×5)", "H*": "H to 3 Rh"}, "along_the_path": {"before": {"eV_against_the_top_on_the_structures_mesh": -0.48, "parting_C6–H8_Å": 1.12, "bonded": "no bond to the slab"}, "top": {"eV_against_the_top_on_the_structures_mesh": 0.0, "parting_C6–H8_Å": 1.57, "bonded": "C to 1 Rh; H to 1 Rh"}, "after": {"eV_against_the_top_on_the_structures_mesh": -0.47, "parting_C6–H8_Å": 2.48, "bonded": "C to 1 Rh; H to 3 Rh"}}, "at_the_top": {"bonds_to_the_slab_Å": {"C6–Rh(s)": [2.35], "H8–Rh(s)": [1.67]}, "own_bonds_Å": {"Rh1–C2": 2.14, "Rh1–C4": 2.12, "C2–C4": 1.44, "C4–C6": 1.47, "C6–C9": 1.54, "Rh1–C12": 2.17, "C9–C12": 1.52, "Rh1–C14": 2.13, "C12–C14": 1.42, "C14–C16": 1.52, "C2–C19": 1.52, "C16–C19": 1.54, "Rh1–C22": 2.29, "Rh1–C24": 2.22, "C22–C24": 1.44, "Rh1–C26": 2.23, "C24–C26": 1.43, "Rh1–C28": 2.21, "C26–C28": 1.43, "Rh1–C30": 2.3, "C22–C30": 1.41, "C28–C30": 1.44}, "bader_charge_e": 0.18, "bader_charges_e": {"Rh1": 0.5, "C2": -0.09, "C4": -0.13, "C6": -0.08, "C9": 0.06, "C12": -0.1, "C14": -0.07, "C16": 0.06, "C19": 0.04, "C22": -0.08, "C24": -0.1, "C26": -0.08, "C28": -0.1, "C30": -0.08}, "work_function_eV": {"the_layer_alone": 5.46, "with_it": 4.33}, "wavenumbers_cm-1": "856i 17 27 38 43 49 66 103 122 145 180 234 242 292 312 315 331 348 363 380 392 471 490 562 568 580 595 670 689 767 769 777 798 806 810 813 834 853 858 859 879 892 895 920 938 969 979 984 999 1010 1035 1042 1060 1089 1102 1127 1160 1183 1197 1221 1243 1258 1277 1298 1312 1330 1338 1343 1348 1392 1395 1422 1422 1427 1441 1457 1663 2809 2893 2911 2955 2956 2959 2970 2995 3011 3018 3044 3118 3127 3131 3151 3158", "to_the_nearest_spectators_Å": ["H21–H(l) 2.53", "H20–H(l) 2.61", "H5–H(l) 2.61"], "structure_Å": "Rh1 0.00 0.00 4.59; C2 -0.97 1.12 3.04; H3 -1.93 0.64 2.82; C4 0.19 0.45 2.53; H5 0.03 -0.53 2.03; C6 1.54 1.01 2.35; H7 2.30 0.21 2.28; H8 1.54 2.12 1.25; C9 1.98 2.04 3.40; H10 1.60 3.05 3.19; H11 3.08 2.12 3.38; C12 1.51 1.54 4.76; H13 2.30 1.16 5.41; C14 0.30 1.96 5.37; H15 0.26 1.91 6.46; C16 -0.68 2.95 4.76; H17 -1.60 2.93 5.36; H18 -0.28 3.98 4.84; C19 -1.03 2.62 3.30; H20 -2.04 2.99 3.06; H21 -0.36 3.14 2.60; C22 0.08 -2.29 4.50; H23 0.48 -2.84 3.65; C24 -1.27 -1.82 4.64; H25 -2.07 -2.00 3.91; C26 -1.40 -1.15 5.89; H27 -2.31 -0.73 6.31; C28 -0.10 -1.13 6.49; H29 0.16 -0.69 7.45; C30 0.80 -1.87 5.65; H31 1.86 -2.06 5.84; Rh(s) 1.81 1.02 0.02; H(l) 0.45 4.89 0.95; H(l) -3.51 2.58 0.95; H(l) 1.82 -2.08 0.92"}}, "notes": ["In RPBE the reactant lies above the free molecule at this structure, so barriers and rates from that state mean little there."], "doubts": ["The barrier to getting through the layer from the gas has no estimate here, and may be what limits this step."], "run_times": ["a search for a fragment's layers with the learned potential PET-MAD (137 atoms): 1,607 s on 16 vCPUs (AMD EPYC).", "anneals by molecular dynamics, and relaxations with a learned potential, and not DFT (116 atoms): 69 s on one shared H100.", "relaxations with a learned potential, and not DFT (116 atoms): 1 s on one shared H100.", "rev-vdW-DF2 relaxation of a slab in our DFT code, 4 runs (116 atoms): 57 to 90 s each on 16 vCPUs (AMD EPYC).", "rev-vdW-DF2 single point on a slab in our DFT code, with a search for lower electronic states, 4 runs (116 to 147 atoms): 74 to 2,541 s each on 16 vCPUs (AMD EPYC, Intel Xeon).", "a search for a fragment's poses with the learned potential PET-MAD (131 atoms): 1,422 s on 16 vCPUs (AMD EPYC).", "a search for a step's saddles with the learned potential PET-MAD, 2 runs (131 to 147 atoms): 3,098 to 3,682 s each on 16 vCPUs (AMD EPYC).", "a search for a fragment's poses among spectators with the learned potential PET-MAD (147 atoms): 1,070 s on 16 vCPUs (AMD EPYC).", "rev-vdW-DF2 search for a saddle and its ends in our DFT code, with the learned potential PET-MAD choosing the steps (147 atoms): 3,199 s on 16 vCPUs (Intel Xeon).", "r²SCAN+rVV10 single point on a slab in our DFT code, with a search for lower electronic states, 2 runs (116 to 147 atoms): 533 to 1,520 s each on 16 vCPUs (AMD EPYC, Intel Xeon).", "optB88-vdW single point on a slab in our DFT code, with a search for lower electronic states, 2 runs (116 to 147 atoms): 119 to 132 s each on 16 vCPUs (AMD EPYC).", "RPBE single point on a slab in our DFT code, with a search for lower electronic states, 2 runs (116 to 147 atoms): 121 to 132 s each on 16 vCPUs (AMD EPYC).", "rev-vdW-DF2 force constants of an adsorbate by finite differences in our DFT code, 6 runs (147 atoms): 1,302 to 2,739 s each on 16 vCPUs (AMD EPYC, Intel Xeon)."]}